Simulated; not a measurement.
{"formula": "Mg4Te3S", "space_group": "Pmm2", "property": "second-order optical susceptibility", "method": {"name": "r²SCAN perturbation theory to third order, for the electrons at low frequency with the ions held, on the structure from r²SCAN+rVV10", "program": "The DFT code, with our own scripts for the figures over directions", "known_error": "In our tests on 17 crystals with gaps over 1.5 eV in r²SCAN, a main entry was typically 15% from the one measured with infrared light and at worst 3 times it, in NaNO₂, and small entries were far rougher."}, "notes": ["The response has local fields but no excitons, and keeps r²SCAN's own gap, which is about 2.4 eV on its k-mesh, though a mesh can miss the band edges.", "d is half of χ⁽²⁾, in Voigt's notation with x, y and z along a, b and c. Symmetry, and Kleinman's at low frequency, gives the entries that aren't listed, and all change sign in the inverted crystal.", "A powder's d is Kurtz and Perry's root mean square over orientations, which ignores phase matching. The largest d is a size, without its sign.", "Miller's ratio is the powder's d over the cube of the mean linear susceptibility.", "A direction in square brackets is a lattice vector's.", "The values leave out spin–orbit coupling.", "The remaining notes are on the crystal's structure and ground state.", "The gap in r²SCAN+rVV10 is typically 20 to 30% too narrow, by our tests."], "caution": "The crystal's structure or ground state is in some doubt; see the notes after the results.", "values": {"powder_d_pm_per_V": 5.83, "largest_d_with_pump_and_harmonic_polarised_alike_pm_per_V": 8.34, "light_polarised_for_that_d": "along [201]", "d_pm_per_V": {"d31": 7.19, "d32": -6.59, "d33": 0.2}, "refractive_indices_for_light_polarised": {"along a": 2.187, "along b": 2.188, "along c": 2.186}, "miller_ratio_pm_per_V": 0.108}, "structure": {"cell": {"a": 4.413, "b": 8.891, "c": 6.171}, "sites": [["Mg", "1a", 0, 0, 0], ["Mg", "1b", 0, 0.5, 0.0623], ["Mg", "2h", 0.5, 0.2737, 0.4969], ["Te", "1c", 0.5, 0, 0.2703], ["Te", "2g", 0, 0.2645, 0.7666], ["S", "1d", 0.5, 0.5, 0.2635]], "relaxed_in": "r²SCAN+rVV10", "starting_structure": "a calculated one from the Materials Project"}, "ground_state": {"method": "r²SCAN+rVV10", "program": "dft", "energy_above_hull_meV_per_atom": 44, "magnetic_order": "none"}, "notes_on_the_results": {"notes": ["The remaining notes are on the crystal's structure and ground state.", "Another structure of this formula, one from Alexandria in space group Pmn2_1, lies 15 meV per atom below the crystal."]}, "run_times": {"this_property": ["r²SCAN DFPT Raman tensors and χ⁽²⁾ with their ground state (8 atoms, 60 k-points, 216-point k-mesh for the density and further k-points of its own for the field's response): 3.2 min on 16 vCPUs (AMD EPYC)."]}}